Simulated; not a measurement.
{"formula": "NaLiCe2S4", "space_group": "Imma", "property": "relaxed structure and formation energy", "method": {"name": "r²SCAN", "program": "dft", "known_error": "On compounds other than oxides and halides in our tests, it missed measured formation enthalpies by 0.06 eV per atom and volumes by 1.6% on average. Its competing phases and elements may have used any of our builds. Put on one zero, their energies agreed within 0.13 meV per atom in nine of ten, but about one magnetic run in fifty ended in another state."}, "notes": ["A learned potential took the relaxation's first steps, and DFT finished it. No distortion of lower symmetry was looked for, except any that an order of spins or orbitals brings, so the crystal may be unstable against one.", "The hull is built from a list of measured and predicted phases of these elements, in the same method. Most of those were relaxed by a learned potential and then loosely by DFT, which in a few left the potential's cell as it was.", "A label such as Ce1 counts that element's sites, in the structure's order.", "The formation energy is relative to bcc Na, bcc Li, fcc Ce and orthorhombic S₈.", "Our list of phases has no other structure of this formula, so none was compared.", "r²SCAN leaves the 4f electron of trivalent Ce at the Fermi level, which can make an insulator a metal. A partly filled 4f shell has several states in r²SCAN, and a calculation can end in one that is up to 0.1 eV per atom above the lowest.", "Beside the open 4f shell of trivalent Ce, Eu or Yb, the gap in r²SCAN usually opens at the 4f levels, and was 4 to 8 times too narrow in our tests on five oxides.", "r²SCAN can choose the wrong magnetic order, or give one to a crystal that really has none.", "The moment on Ce is the spin alone, without the orbital moment, which opposes the spin and is usually larger."], "caution": "Some of these results are doubtful; see the notes after them.", "values": {"formation_energy_eV_per_atom": -2.057, "energy_above_hull_meV_per_atom": 35, "cohesive_energy_eV_per_atom": 4.86, "band_gap_eV": 0.49, "gap_is_direct": true, "least_direct_gap_eV": 0.49, "density_g_per_cm3": 3.77, "volume_Å3_per_atom": 24.12, "magnetic_order": "ferromagnetic", "kind_of_order_is_decided_in_this_method": false, "net_moment_μB_per_formula_unit": 2.0, "dimensions_of_bonding": 3, "is_polar": false, "nearest_neighbours_Å": {"Ce–S": 2.85, "Li–S": 2.91, "Na–S": 2.93}, "neighbours": {"Na": "6 S at 2.93 Å [NaS₆ octahedron]", "Li": "6 S (4 at 2.91 and 2 at 2.92 Å) [LiS₆ octahedron]", "Ce1": "6 S at 2.87 Å [CeS₆ octahedron]", "Ce2": "6 S at 2.85 Å [CeS₆ octahedron]", "S1": "3 Ce (2 at 2.85 and 1 at 2.87 Å), 1 Li at 2.92 Å and 2 Na at 2.93 Å", "S2": "3 Ce (1 at 2.85 and 2 at 2.87 Å), 2 Li at 2.91 Å and 1 Na at 2.93 Å"}, "lowest_mixture_of_other_formulas": [{"formula": "LiCeS2", "space_group": "Pnma", "share_of_atoms": 0.5, "formation_energy_eV_per_atom": -2.09, "structure_is_by_analogy": true}, {"formula": "NaCeS2", "space_group": "R-3m", "share_of_atoms": 0.5, "formation_energy_eV_per_atom": -2.094, "structure_is_from": "the Materials Project"}], "energy_above_that_mixture_meV_per_atom": 35}, "structure": {"cell": {"a": 8.141, "b": 8.198, "c": 11.563}, "sites": [["Na", "4c", 0.25, 0.25, 0.25], ["Li", "4a", 0, 0, 0], ["Ce", "4b", 0, 0, 0.5], ["Ce", "4d", 0.25, 0.25, 0.75], ["S", "8h", 0, 0.0075, 0.7479], ["S", "8i", 0.2471, 0.25, 0.5035]], "relaxed_in": "r²SCAN", "before_relaxation": {"source": "a calculated one from the Alexandria database", "space_group": "Imma", "cell": {"a": 8.075, "b": 8.139, "c": 11.475}, "sites": [["Na", "4c", 0.25, 0.25, 0.25], ["Li", "4a", 0, 0, 0], ["Ce", "4b", 0, 0, 0.5], ["Ce", "4d", 0.25, 0.25, 0.75], ["S", "8h", 0, 0.0087, 0.7481], ["S", "8i", 0.2477, 0.25, 0.5041]]}}, "notes_on_the_results": {"notes": ["The lowest orders that were compared lie within 1 meV per magnetic atom of each other, so in this method the crystal would order only below about 10 K, if at all, unless other pairs of spins couple more strongly.", "Through its 6 S, Na shares edges with 2 Na, 4 Li and 6 Ce, and corners with 6 Ce. Through its 6 S, Li shares edges with 4 Na, 2 Li and 6 Ce, and corners with 6 Ce. Through its 6 S, Ce1 shares edges with 4 Na, 2 Li and 6 Ce, and corners with 6 Li. Through its 6 S, Ce2 shares edges with 2 Na, 4 Li and 6 Ce, and corners with 6 Na.", "The magnetic order is undecided, since the lowest states are too close to rank with confidence.", "The gap depends on the order: in r²SCAN and on the same k-points, another state, with opposed spins and no net moment, has a gap that is 0.08 eV wider.", "The band gap is direct, at Γ. Both edges of the gap belong to the majority spin. The valence bands are as high at the zone-boundary point k = (0, 0, 1), to within 0.01 eV. Here k is in the reciprocal axes of the conventional cell."]}, "run_times": {"relaxation_and_ground_state": ["The learned potential PET-MAD, first guess at the structure, which DFT may not use (16 atoms): 10 s on 4 vCPUs (AMD EPYC).", "r²SCAN single point, 5 runs (16 atoms, spin-polarised): from 76 s (48 k-points, light settings) to 2.4 min (4×4×4 k-mesh, light settings) on 4 vCPUs (Intel Xeon), summing to 9.4 min.", "r²SCAN single point, 10 runs (spin-polarised): from 42 s to 2.7 min (both of those: 32 atoms, 24 k-points, light settings) on 16 vCPUs, summing to 16 min.", "r²SCAN relaxation, 3 runs (16 atoms, spin-polarised): from 93 s (5×5×5 k-mesh, 2 steps) to 5.5 min (72 k-points, 9 steps) on 16 vCPUs, summing to 9.3 min.", "r²SCAN single point (16 atoms, 48 k-points, light settings): 16 s on 4 vCPUs (Intel Xeon).", "r²SCAN single point (16 atoms, 48 k-points, spin-polarised, light settings): 23 s on 16 vCPUs (Intel Xeon).", "r²SCAN relaxation (16 atoms, 5×5×5 k-mesh, spin-polarised, 2 steps): 66 s on 16 vCPUs (Intel Xeon).", "r²SCAN single point with band energies, 2 runs (16 atoms, 5×5×5 k-mesh, spin-polarised): 91 s (bands at 8 k-points) and 2.1 min (bands at 77 k-points) on 16 vCPUs.", "Together these used 8.7 vCPU-hours."]}}